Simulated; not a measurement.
{"formula": "CrCl2", "space_group": "Pnnm", "property": "relaxed structure and ground state", "method": {"name": "r²SCAN+D3", "program": "dft", "in_general": "The crystal is relaxed with density functional theory in a plane-wave PAW code, using r²SCAN+D3, with spin. That is r²SCAN, a meta-GGA functional, with the D3(BJ) correction for dispersion forces. DFT starts from a learned potential's guess (PET-MAD or PET-OMat) where that lies near the starting structure, and from the starting structure too where the guess goes far. A few collinear magnetic orders are tried wherever a moment survives, and the relaxation keeps the starting symmetry unless such an order lowers it. All this is at 0 K, for perfectly ordered crystals, without zero-point energy, spin–orbit coupling or a Hubbard U. D3 adds an attraction between pairs of atoms, whose strength goes by their elements and their numbers of neighbours. It is used with Becke–Johnson damping and without its three-body term. D4 has one, but its pair terms differ too, since they depend on charges and have other fitted numbers. In the binding between layers, chains or molecules, that difference outweighed the triples in about half of 38 crystals that we compared. For some elements the pairs' strength can change abruptly with the number of neighbours, which put steps of up to 75 meV per atom in the energies of their measured crystals as we scaled the cells. Such steps turned up with Cr, Mn, Fe, Co, Ni, Ge, Mo, Tc, Ru, Pd, In, Sn, W, Re, Tl and Pb, though seldom with some of them."}, "notes": ["The dispersion term of r²SCAN+D3 can change abruptly with an atom's number of neighbours. As we scaled measured crystals' cells, this put steps of up to 53 meV per atom in the energies of some with Cr. We didn't check this crystal or its elements' references for such a step. One could make its cell and energy wrong."], "caution": "Some of these results are doubtful; see the notes after them.", "values": {"volume_Å3_per_atom": 22.11, "density_g_per_cm3": 3.08, "formation_energy_eV_per_atom": -1.461, "band_gap_eV": 1.36, "least_direct_gap_eV": 1.41, "magnetic_order": "antiferromagnetic", "net_spin_moment_μB_per_formula_unit": 0.0, "largest_atomic_spin_moment_μB": 3.39}, "structure": {"cell": {"a": 5.888, "b": 6.557, "c": 3.437}, "sites": [["Cr", "2a", 0, 0, 0], ["Cl", "4g", 0.2694, 0.3595, 0]], "relaxed_in": "r²SCAN+D3", "starting_structure": "a measured one from the Crystallography Open Database", "before_relaxation": {"space_group": "Pnnm", "cell": {"a": 5.957, "b": 6.621, "c": 3.48}, "sites": [["Cr", "2a", 0, 0, 0], ["Cl", "4g", 0.27, 0.359, 0]]}}, "measured": ["Measured at an unlisted temperature: a = 5.957 Å, b = 6.621 Å and c = 3.480 Å (Tracy et al., Acta Crystallographica 14, 927, 1961; COD 2310476). The relaxed volume is 3.3% smaller. In the measured cell, the relaxed fractional coordinates put every atom within 0.01 Å of its measured place."], "notes_on_the_results": {"notes": ["Relaxed CrCl₂: space group Pnnm, 6 atoms in the primitive cell, 22.11 Å³ per atom, 3.08 g/cm³", "Neighbours: Cr has 6 Cl (4 at 2.38 and 2 at 2.84 Å) [CrCl₆ octahedron, uneven bonds]. Cl has 3 Cr (2 at 2.38 and 1 at 2.84 Å, the nearest two 93° apart). The shortest Cr–Cr distance is 3.44 Å.", "Formation energy: −1.461 eV per atom, from antiferromagnetic bcc Cr (space group Im-3m) and Cl₂ molecules.", "D3's coefficients for Cr aren't steady in this crystal. As its lengths go from 85% to 102%, their change moves D3's energy by 47 meV per atom, by the program s-dftd3. In our tests of HSE06+D3, crystals in which it moved by over 8 meV per atom typically came out 2% larger in volume than in r²SCAN+rVV10, and others 3% smaller. So this cell and its energy may be false.", "Magnetism: antiferromagnetic, with no net moment. Spins are opposed in all of the Cr–Cr pairs at 3.44 Å and in half at 4.73 Å. The spins form (111) layers 1.4 Å apart, two up and two down. The moments within atomic spheres, whose radii are about 0.4 of each atom's shortest bond and so grow with it, are Cr ±3.39 μB.", "This is the lowest state found from 13 collinear starts. On the structure relaxed from parallel spins, rougher runs with fewer k-points give the states these energies in meV per Cr, by the share of Cr–Cr pairs that are opposed: this order (all at 3.48 Å, all at 5.89 Å and all at 6.53 Å), −8.7; all at 3.48 Å, half at 5.89 Å and all at 6.53 Å, −8.3; all at 3.48 Å, all at 5.89 Å and half at 6.53 Å, −8.2; all at 3.48 Å, half at 5.89 Å and half at 6.53 Å, −8.1; parallel, 0. With each relaxed and with the full k-points, this state lies 12.0 meV per Cr below parallel spins. The list leaves out further states, from −8.0 up.", "Band gap (r²SCAN+D3): 1.36 eV, indirect. The least direct gap is 1.41 eV. That is in the zone of the magnetic cell, which is twice as large as the crystal's primitive cell and folds its bands."], "on_the_method": {"caveats": ["D3's coefficients for Cr aren't steady in this crystal. As its lengths go from 85% to 102%, their change moves D3's energy by 47 meV per atom, by the program s-dftd3. In our tests of HSE06+D3, crystals in which it moved by over 8 meV per atom typically came out 2% larger in volume than in r²SCAN+rVV10, and others 3% smaller. So this cell and its energy may be false.", "D3's coefficients change steeply with this crystal's size, which may have given it a false cell, energy, modulus or magnetic order."]}}, "run_times": {"this_calculation": ["r²SCAN+D3 single point, 17 runs (spin-polarised): from 4 s (6 atoms, 60 k-points) to 13 s (24 atoms, 24 k-points, light settings) on 4 vCPUs (AMD EPYC), summing to 1.8 min.", "r²SCAN+D3 single point, 5 runs (spin-polarised): from 6 s (24 atoms, 24 k-points, light settings) to 14 s (12 atoms, 192 k-points) on 16 vCPUs, summing to 48 s.", "r²SCAN+D3 relaxation, 2 runs (6 atoms, spin-polarised): 7 s (144 k-points, 2 steps) and 9 s (60 k-points, 7 steps) on 4 vCPUs (AMD EPYC).", "r²SCAN+D3 relaxation, 2 runs (12 atoms, 32 k-points, spin-polarised, 5 steps): 9 to 11 s each on 16 vCPUs (Intel Xeon).", "r²SCAN+D3 single point with band energies, 2 runs (12 atoms, 192 k-points, spin-polarised): 11 s (bands at 12 k-points) and 23 s (bands at 47 k-points) on 16 vCPUs.", "s-dftd3, D3 dispersion energies at several volumes (6 atoms): 1 s on 4 vCPUs (AMD EPYC).", "Together these used 36 vCPU-minutes."]}}